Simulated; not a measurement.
{"material": "amorphous Sb₂₇As₂₀Te₅₃", "nominal_atomic_percent": {"As": 20.0, "Sb": 27.0, "Te": 53.0}, "how_its_cells_were_made": "A learned potential (a NEP) cooled 6 melts of about 100 atoms (starting temperature 1200 K) at 0.7 to 2.1 K/ps, under 0.3 GPa, and another, PET-MAD, annealed them. VASP, in r²SCAN+rVV10 without spin, then relaxed each glass's atoms and volume at 0 K. The melts were cooled under a load, which was chosen to bring six trial glasses near their measured densities. So fast a quench leaves more disorder than a real glass has, and the composition may really crystallise or unmix.", "cell": "Number 4 of 6. One cell's values scatter about the glass's.", "atoms_in_the_cell": {"As": 20, "Sb": 28, "Te": 54}, "structure": {"method": "A learned potential's quench, last relaxed in r²SCAN+rVV10 by our DFT code.", "cubic_cell_side_angstrom": 15.13, "positions_angstrom": {"As": [[9.88, 3.32, 12.18], [4.72, 4.47, 0.06], [11.67, 13.95, 0.42], [6.74, 8.86, 9.67], [13.78, 13.56, 14.3], [8.41, 9.3, 1.55], [7.99, 12.16, 3.98], [3.45, 0.63, 11.47], [13.72, 7.6, 5.39], [2.15, 2.81, 9.25], [9.1, 14.24, 3.0], [7.98, 1.06, 4.01], [5.17, 1.18, 9.78], [6.96, 11.34, 1.84], [9.4, 5.29, 10.76], [12.63, 12.89, 9.06], [10.51, 10.55, 1.32], [11.12, 6.89, 11.6], [4.51, 3.51, 9.1], [2.14, 2.73, 11.74]], "Sb": [[12.04, 5.31, 13.59], [5.03, 10.43, 11.23], [10.0, 4.57, 7.9], [3.47, 8.06, 1.16], [9.17, 8.09, 13.04], [1.89, 0.19, 0.01], [1.59, 8.34, 9.24], [10.06, 0.34, 13.94], [1.83, 10.67, 14.6], [5.03, 3.82, 2.7], [4.31, 9.64, 6.63], [8.51, 11.94, 12.53], [15.06, 11.16, 6.73], [5.15, 13.29, 13.83], [6.54, 7.39, 3.67], [10.18, 1.17, 6.06], [0.99, 6.1, 12.83], [12.99, 1.62, 12.18], [2.19, 5.19, 6.09], [1.69, 0.91, 7.1], [6.55, 0.11, 6.19], [6.38, 5.79, 6.1], [9.02, 0.43, 9.61], [8.38, 4.08, 14.3], [13.94, 10.49, 2.53], [12.78, 0.95, 1.6], [13.45, 3.99, 6.93], [3.97, 0.19, 3.37]], "Te": [[12.07, 8.5, 1.81], [4.9, 10.06, 2.93], [14.0, 13.75, 6.9], [11.14, 3.81, 5.17], [10.53, 13.63, 11.32], [6.18, 13.03, 10.95], [14.32, 2.26, 14.59], [12.76, 6.68, 7.71], [6.28, 10.06, 13.69], [3.51, 13.32, 1.39], [3.56, 6.34, 3.48], [7.55, 2.05, 12.15], [5.82, 6.81, 0.01], [14.07, 7.08, 14.54], [11.59, 1.22, 8.55], [4.7, 1.01, 13.77], [8.03, 13.68, 14.86], [7.82, 2.82, 7.79], [9.06, 8.66, 4.03], [7.66, 4.71, 3.33], [6.75, 10.55, 7.67], [11.4, 14.27, 4.35], [3.69, 2.61, 6.02], [15.01, 4.36, 4.64], [1.58, 11.72, 4.44], [12.47, 10.22, 9.04], [8.69, 6.95, 7.16], [9.07, 9.74, 10.44], [0.85, 4.97, 8.68], [1.02, 8.15, 6.33], [2.25, 2.11, 2.09], [1.25, 14.49, 4.5], [5.63, 12.91, 4.89], [6.39, 1.16, 1.84], [4.42, 7.15, 7.97], [0.72, 8.48, 2.81], [3.7, 14.51, 8.36], [9.93, 6.35, 0.29], [10.87, 10.54, 13.82], [14.06, 10.9, 14.38], [2.24, 8.65, 12.55], [2.66, 10.9, 8.64], [14.67, 12.83, 10.75], [2.35, 12.71, 12.78], [14.88, 13.97, 1.55], [12.75, 10.06, 5.27], [4.09, 4.47, 11.58], [2.16, 5.27, 0.21], [14.49, 9.4, 10.74], [13.57, 4.14, 11.09], [14.99, 0.46, 10.54], [7.21, 6.12, 12.0], [9.88, 2.25, 0.99], [8.65, 13.76, 7.38]]}}, "density": {"method": "The volume that VASP's r²SCAN+rVV10 gave after the learned potential's quench.", "known_error": "It was about 4% under the measured density in 32 chalcogenide glasses and films.", "g_per_cm3": 5.66}, "thermal_conductivity": {"method": "Calculated by the harmonic theory of Allen and Feldman, in r²SCAN+rVV10 without spin, by our plane-wave PAW DFT code. That relaxed the cell's atoms again at its volume, to 0.003 eV/Å, and found its force constants by perturbation theory, at 300 eV and Γ. They were interpolated to 4×4×4 wavevectors. The long-ranged forces of the Born charges are left out in this cell, where the filled and empty levels at that k-point, which may be a defect's, lie within 0.5 eV, and the levels there are smeared by 0.05 eV. A mode's diffusivity sums its couplings to the others by the heat flux, and we gave that sum's delta function a Gaussian's standard deviation of 0.28 meV, which is four spacings of the lower half of the modes. The modes have Bose–Einstein statistics, and the structure is frozen at every temperature. Anharmonicity, the long free paths of sound waves, any electrons' heat and a film's interfaces are left out.", "known_error": "It usually reads low, and it failed its check on changes. For about 35 chalcogenide glasses and films at room temperature, it gave a median of about 0.75 of the measured value, and 0.6 to 1.15 for eight in ten. Most bulk selenides read about 0.7, as did Ge₂Sb₂Te₅, the best-measured film, while one laboratory's films and two Te-rich glasses mostly read high. It followed the changes among bulk Ge–Ga–Se glasses, but among like tellurides it did worse than assuming none. Other temperatures are unchecked, and many such glasses soften or crystallise below 600 K.", "at_300_k_w_per_m_k": 0.147, "along_x_y_and_z_at_300_k_w_per_m_k": [0.153, 0.153, 0.134], "by_temperature_w_per_m_k": {"100 K": 0.138, "150 K": 0.143, "200 K": 0.145, "250 K": 0.146, "300 K": 0.147, "400 K": 0.147, "500 K": 0.147, "600 K": 0.148}}, "notes_on_the_results": {"remarks": ["1 of the 6 melts showed Bragg peaks at first, and ended amorphous only when cooled again, faster."]}, "run_times": ["r²SCAN+rVV10 relaxation, perturbation theory and Allen–Feldman sums in our DFT code (102 atoms): 3,094 s on 16 vCPUs (AMD EPYC)."]}